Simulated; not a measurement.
{"material": "amorphous SiO₂/largely crystalline HfO₂ with an oxide layer of 75% Be and 25% Tb", "family": "dipole layers between amorphous silica and largely crystalline hafnia", "design": {"dopant": "Be", "codopant": "Tb", "share": 25}, "added_cations_1e14_per_cm2": {"Be": 5.44, "Tb": 1.81}, "method": "Learned potentials made this structure. NEP89 quenched the two films, and PET-MAD relaxed them, and then, with every mass set to 25 u, melted the middle of the stack at 5000 K, held it at 3200 K for 4.5 ps, cooled it to 1400 K in 9 ps and then to 100 K, and relaxed it. r²SCAN in our DFT code at 500 eV (PAW, Γ point, dipole correction) then relaxed it for up to 12 steps, towards 0.12 eV/Å. Atoms tagged 0 stayed where the potentials put them, and those tagged 2 moved as one body. The undoped stacks' and crystalline oxides' values were calculated beforehand in our DFT code, with the same PAW files. A threshold shift is the vacuum step of a blank, which is the same stack with a layer of HfO₂, less this stack's. The learned potential is poor for open 4f shells, so it melted Y in place of Tb, and only the DFT relaxation tells the two apart. There Tb is trivalent, with its 4f electrons held in the core, so their levels are left out of the gap.", "check_against_measurements": "This method missed its check: for six elements, differences between mean shifts were 0.32 V off, where 0.25 was allowed and predicting no change gives 0.44. That supports a large change's direction, and not its size. The other quantities are unchecked. No measured shift was compared for Be. No measured shift was compared for Tb.", "limits": "There is no silicon channel, gate metal or fixed charge, and the layer was put at the interface by hand. The potentials have no explicit long-range electrostatics. PET-MAD's energies favour large dipoles more than r²SCAN's do, so it probably exaggerates differences between layers. The slab's free faces can set its gap. The melt's height is fixed by an assumed volume for each oxide, which the added thickness mostly repeats.", "note": "This is one small glass. Its step scatters from glass to glass by 0.6 to 1.2 V, depending on the layer, so only the mean of many is a prediction. A state's shares are as our DFT code divides it among the atoms, and another division would give other shares.", "caution": "Some of these results are doubtful; see the notes after them.", "zero_of_the_shifts": "The blank only adds HfO₂ to HfO₂, which should shift nothing, yet its vacuum step lies 0.26 ± 0.05 V from that of the stack with no layer, for an unknown cause. So the zero of these shifts is unsure by about that much, and those from the blank were mostly more negative than the measured ones. This layer's mean shift is negative from the blank and positive from the stack with no layer, so the calculation doesn't show which way it moves a threshold.", "threshold_shift_of_all_cells_V": {"mean": -0.131, "standard_error": 0.073, "cells": 128, "mean_from_the_stack_with_no_layer": 0.133}, "r2SCAN": {"vacuum_step_hafnia_less_silica_eV": -2.21, "slab_gap_eV": 4.298, "highest_filled_state_shares": {"Si": 0.03, "O": 0.95, "Hf": 0.0, "Tb": 0.0, "Be": 0.02}, "lowest_empty_state_shares": {"Si": 0.0, "O": 0.44, "Hf": 0.52, "Tb": 0.02, "Be": 0.01}, "threshold_shift_V": -0.095, "largest_force_left_eV_per_angstrom": 0.112, "dopants": {"Be": {"effective_coordination_number": 3.3, "oxygen_bond_angstrom": 1.583, "share_of_its_oxygens_on_Si": 0.31, "share_of_its_oxygens_on_Hf": 0.75}, "Tb": {"effective_coordination_number": 6.43, "oxygen_bond_angstrom": 2.353, "share_of_its_oxygens_on_Si": 0.29, "share_of_its_oxygens_on_Hf": 0.79}}, "Si_O_Si_bridges": 43, "oxygens_on_one_Si": 10, "O_O_bonds": 0}, "structure_from_the_learned_potentials": {"cell_angstrom": [10.5, 10.5, 28.0], "elements": "Si O Si Si Si O O Si O O Si O O O O O Si O Si O O O O Si O Si Si O O O O Si O O O Si Si Si O O O Si Si Si Si O Si O O O O O O Si O O Si O O O O O O O O O Si O O Si O O Hf Hf O O O O Hf O Hf O O O O O O O Hf O O O O Hf Hf O O O Hf Hf O O Hf Hf O O O Hf O O O O O O O Hf Hf O Hf O O O O O O O O Hf O Hf O Hf Hf O O Hf O Hf O Hf O Hf Hf O Tb O O O Be O O O O Tb O Be Be Be Be Be O", "tags": "00010100000110000111010101100011010000111011011010101100001101001110101121222121112211121121222212212221221122112221221111221112121121122122111111111111111111111", "positions_angstrom": [[4.517, 4.554, 6.192], [3.075, 4.313, 6.885], [4.161, 9.939, 6.209], [7.685, 0.929, 12.268], [8.043, 7.101, 6.275], [4.444, 0.642, 10.202], [4.951, 3.144, 5.535], [3.866, 0.668, 8.69], [1.1, 3.578, 8.552], [8.564, 9.489, 8.641], [5.426, 1.963, 6.552], [10.263, 0.114, 10.213], [0.474, 1.666, 12.149], [9.339, 2.092, 8.28], [1.422, 2.11, 6.445], [8.844, 5.83, 5.678], [1.598, 0.598, 7.025], [5.551, 8.099, 13.729], [3.684, 0.616, 11.633], [7.863, 10.158, 11.236], [9.036, 8.365, 6.337], [3.942, 6.155, 11.536], [6.899, 2.22, 7.118], [9.37, 7.196, 14.37], [2.257, 0.732, 8.504], [6.387, 6.725, 13.595], [8.993, 9.598, 10.176], [7.51, 6.721, 7.772], [4.508, 1.939, 7.906], [8.569, 0.456, 6.383], [1.495, 7.2, 11.34], [0.101, 7.896, 11.784], [5.689, 4.797, 7.299], [10.241, 6.258, 15.334], [2.621, 10.382, 5.99], [6.006, 6.187, 8.071], [9.541, 4.578, 6.394], [8.461, 1.982, 6.899], [5.632, 5.526, 14.337], [5.737, 5.922, 9.632], [9.53, 8.12, 10.589], [9.264, 9.726, 7.173], [2.637, 6.604, 12.356], [5.422, 5.51, 11.178], [1.624, 3.633, 6.999], [2.254, 0.05, 11.215], [0.705, 0.207, 11.522], [5.227, 0.574, 5.737], [5.496, 3.971, 11.577], [0.638, 4.596, 6.134], [9.849, 3.445, 13.51], [5.017, 7.252, 7.35], [0.343, 9.395, 12.415], [4.128, 8.844, 13.781], [9.304, 4.631, 8.027], [4.519, 5.859, 5.201], [5.155, 7.275, 5.724], [0.322, 10.137, 7.218], [8.461, 0.599, 13.712], [4.283, 10.104, 12.76], [6.736, 7.377, 5.34], [8.792, 0.662, 16.701], [4.384, 8.617, 5.302], [4.37, 9.854, 7.849], [7.796, 6.86, 14.384], [10.044, 3.651, 10.546], [9.853, 2.849, 11.977], [8.979, 3.137, 5.877], [2.95, 7.849, 13.384], [10.008, 3.449, 8.912], [3.65, 2.102, 12.282], [8.401, 2.213, 11.651], [3.67, 2.942, 21.279], [1.841, 6.686, 18.479], [8.913, 1.531, 20.794], [3.672, 1.569, 22.753], [1.923, 4.06, 20.977], [7.252, 0.252, 18.817], [0.171, 2.945, 21.274], [6.972, 2.77, 19.156], [5.398, 1.406, 18.621], [9.916, 6.944, 12.874], [5.418, 1.531, 20.793], [3.668, 6.829, 22.724], [3.48, 0.153, 18.584], [0.245, 7.837, 19.168], [8.896, 8.231, 17.255], [1.925, 9.316, 20.965], [5.911, 3.975, 15.464], [4.791, 2.892, 14.22], [7.17, 4.39, 22.797], [8.775, 3.296, 17.633], [3.667, 4.387, 22.799], [0.173, 8.199, 21.245], [5.418, 5.538, 22.363], [8.919, 4.056, 20.982], [5.218, 5.091, 17.06], [3.676, 9.625, 22.783], [8.923, 0.275, 22.371], [3.842, 9.116, 17.308], [5.418, 4.057, 20.987], [0.172, 4.39, 22.792], [7.173, 8.196, 21.249], [5.46, 6.494, 18.619], [0.17, 6.829, 22.717], [5.416, 6.784, 20.771], [3.718, 2.695, 19.185], [9.01, 6.8, 18.669], [5.428, 9.314, 20.968], [1.922, 6.789, 20.767], [1.979, 8.269, 17.08], [2.036, 5.456, 13.306], [7.168, 1.571, 22.754], [0.174, 9.627, 22.783], [0.172, 1.57, 22.744], [8.943, 1.453, 18.59], [3.674, 8.197, 21.247], [7.168, 6.83, 22.726], [9.342, 2.143, 15.213], [0.022, 5.436, 18.261], [7.359, 2.672, 15.216], [3.717, 7.905, 19.02], [8.914, 6.786, 20.768], [7.177, 9.626, 22.788], [3.522, 5.44, 18.921], [0.162, 3.435, 16.151], [0.217, 0.254, 18.457], [1.922, 5.538, 22.356], [7.383, 5.451, 18.533], [7.168, 2.943, 21.28], [2.272, 2.35, 17.097], [7.149, 9.276, 17.379], [8.92, 5.537, 22.358], [5.517, 7.927, 17.162], [7.122, 7.918, 19.122], [5.425, 0.275, 22.372], [1.926, 1.533, 20.792], [3.552, 3.973, 17.559], [8.923, 9.314, 20.966], [1.926, 0.275, 22.369], [0.235, 2.784, 19.078], [1.842, 1.365, 18.758], [1.154, 4.858, 14.975], [7.087, 9.646, 15.351], [5.722, 0.808, 14.962], [0.541, 0.972, 15.425], [6.534, 6.374, 12.031], [5.094, 2.583, 16.908], [5.251, 2.722, 12.409], [2.179, 3.057, 14.606], [9.536, 8.786, 14.722], [6.187, 1.376, 12.654], [2.235, 5.304, 16.646], [0.124, 9.55, 16.558], [5.453, 0.032, 17.103], [10.272, 3.889, 17.801], [8.356, 9.771, 14.547], [1.462, 2.229, 15.749], [7.629, 3.954, 18.409], [3.321, 2.756, 13.682], [3.932, 9.592, 15.218]]}, "structure_after_r2SCAN": {"cell_angstrom": [10.5, 10.5, 28.0], "elements": "Si O Si Si Si O O Si O O Si O O O O O Si O Si O O O O Si O Si Si O O O O Si O O O Si Si Si O O O Si Si Si Si O Si O O O O O O Si O O Si O O O O O O O O O Si O O Si O O Hf Hf O O O O Hf O Hf O O O O O O O Hf O O O O Hf Hf O O O Hf Hf O O Hf Hf O O O Hf O O O O O O O Hf Hf O Hf O O O O O O O O Hf O Hf O Hf Hf O O Hf O Hf O Hf O Hf Hf O Tb O O O Be O O O O Tb O Be Be Be Be Be O", "tags": "00010100000110000111010101100011010000111011011010101100001101001110101121222121112211121121222212212221221122112221221111221112121121122122111111111111111111111", "positions_angstrom": [[4.517, 4.554, 6.192], [3.075, 4.313, 6.885], [4.161, 9.939, 6.209], [7.571, 0.984, 12.225], [8.043, 7.101, 6.275], [4.406, 0.582, 10.211], [4.951, 3.144, 5.535], [3.866, 0.668, 8.69], [1.1, 3.578, 8.552], [8.564, 9.489, 8.641], [5.426, 1.963, 6.552], [10.18, 0.12, 10.254], [0.356, 1.622, 12.211], [9.339, 2.092, 8.28], [1.422, 2.11, 6.445], [8.844, 5.83, 5.678], [1.598, 0.598, 7.025], [5.348, 8.062, 13.647], [3.579, 0.605, 11.594], [7.734, 10.24, 11.168], [9.036, 8.365, 6.337], [3.795, 6.092, 11.401], [6.899, 2.22, 7.118], [9.168, 7.145, 14.29], [2.257, 0.732, 8.504], [6.187, 6.687, 13.547], [8.895, 9.632, 10.181], [7.51, 6.721, 7.772], [4.508, 1.939, 7.906], [8.569, 0.456, 6.383], [1.3, 7.095, 11.225], [-0.04, 7.846, 11.743], [5.689, 4.797, 7.299], [10.053, 6.224, 15.261], [2.621, 10.382, 5.99], [6.006, 6.187, 8.071], [9.541, 4.578, 6.394], [8.461, 1.982, 6.899], [5.398, 5.512, 14.28], [5.694, 5.92, 9.61], [9.357, 8.139, 10.61], [9.264, 9.726, 7.173], [2.477, 6.519, 12.206], [5.303, 5.478, 11.114], [1.624, 3.633, 6.999], [2.156, 0.009, 11.208], [0.616, 0.171, 11.56], [5.227, 0.574, 5.737], [5.39, 3.942, 11.501], [0.638, 4.596, 6.134], [9.849, 3.567, 13.457], [5.017, 7.252, 7.35], [0.278, 9.319, 12.408], [3.917, 8.779, 13.684], [9.304, 4.631, 8.027], [4.519, 5.859, 5.201], [5.155, 7.275, 5.724], [0.322, 10.137, 7.218], [8.363, 0.586, 13.634], [4.142, 10.155, 12.811], [6.736, 7.377, 5.34], [8.584, 0.567, 16.545], [4.384, 8.617, 5.302], [4.37, 9.854, 7.849], [7.597, 6.788, 14.334], [10.035, 3.625, 10.541], [9.806, 2.864, 11.969], [8.979, 3.137, 5.877], [2.771, 7.805, 13.188], [10.008, 3.449, 8.912], [3.498, 2.112, 12.162], [8.317, 2.294, 11.699], [3.429, 2.813, 21.099], [1.579, 6.509, 18.273], [8.672, 1.402, 20.614], [3.431, 1.441, 22.574], [1.681, 3.931, 20.797], [7.021, 0.131, 18.632], [-0.07, 2.817, 21.095], [6.74, 2.658, 18.978], [5.148, 1.301, 18.445], [9.763, 6.874, 12.815], [5.177, 1.403, 20.613], [3.426, 6.701, 22.545], [3.217, 0.022, 18.448], [0.001, 7.712, 18.976], [8.64, 8.14, 17.088], [1.684, 9.188, 20.785], [5.742, 3.915, 15.328], [4.609, 2.902, 14.071], [6.929, 4.262, 22.618], [8.554, 3.153, 17.447], [3.426, 4.259, 22.62], [-0.068, 8.071, 21.066], [5.177, 5.409, 22.183], [8.678, 3.928, 20.803], [5.008, 4.946, 16.949], [3.435, 9.497, 22.604], [8.682, 0.147, 22.191], [3.596, 8.971, 17.194], [5.177, 3.929, 20.808], [-0.069, 4.261, 22.612], [6.932, 8.068, 21.07], [5.223, 6.37, 18.454], [-0.072, 6.701, 22.537], [5.175, 6.656, 20.591], [3.492, 2.586, 19.002], [8.767, 6.694, 18.488], [5.186, 9.186, 20.788], [1.681, 6.661, 20.587], [1.759, 8.11, 16.929], [1.908, 5.368, 13.177], [6.926, 1.443, 22.575], [-0.067, 9.499, 22.604], [-0.069, 1.442, 22.565], [8.707, 1.322, 18.441], [3.433, 8.069, 21.067], [6.926, 6.701, 22.546], [9.13, 2.031, 15.184], [-0.24, 5.301, 18.112], [7.207, 2.672, 15.033], [3.513, 7.768, 18.869], [8.673, 6.658, 20.588], [6.936, 9.498, 22.609], [3.262, 5.308, 18.749], [-0.014, 3.328, 16.044], [-0.033, 0.138, 18.333], [1.681, 5.409, 22.176], [7.171, 5.321, 18.355], [6.926, 2.815, 21.1], [2.095, 2.203, 16.934], [6.884, 9.154, 17.197], [8.679, 5.409, 22.178], [5.28, 7.787, 16.984], [6.877, 7.791, 18.948], [5.184, 0.147, 22.192], [1.685, 1.405, 20.612], [3.304, 3.87, 17.36], [8.681, 9.186, 20.786], [1.684, 0.147, 22.19], [0.009, 2.674, 18.905], [1.605, 1.246, 18.586], [0.851, 4.725, 14.729], [6.843, 9.652, 15.192], [5.35, 0.735, 14.846], [0.363, 0.863, 15.326], [6.383, 6.344, 11.996], [4.896, 2.437, 16.694], [5.119, 2.715, 12.346], [2.001, 2.974, 14.484], [9.291, 8.743, 14.592], [6.059, 1.385, 12.587], [1.964, 5.171, 16.496], [-0.066, 9.41, 16.432], [5.183, -0.11, 16.983], [10.059, 3.763, 17.638], [8.146, 9.762, 14.436], [1.269, 2.13, 15.605], [7.412, 3.828, 18.228], [3.139, 2.789, 13.534], [3.647, 9.461, 15.134]]}, "notes_on_the_results": {"known_limit": "Where our DFT code holds a lanthanide's 4f shell in the core, it uses pslibrary's PAW files with an added f projector. That projector was set by agreement with VASP, so a repeat in VASP isn't wholly independent. "}, "run_times": ["melt and quench of 2 cells with the learned potential PET-MAD, 64 runs (161 atoms): 2,638 to 6,477 s each on 4 vCPUs (AMD EPYC, Intel Xeon).", "r²SCAN relaxation in our DFT code, 128 runs (161 atoms): 132 to 972 s each on 16 vCPUs (AMD EPYC, Intel Xeon).", "HSE06 single point in our DFT code, 4 runs (161 atoms): 801 to 875 s each on 16 vCPUs (AMD EPYC, Intel Xeon)."]}